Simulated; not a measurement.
{"formula": "Sb2SeS2", "space_group": "Pnma", "property": "band gap's change with temperature", "method": {"name": "the non-adiabatic theory of Allen, Heine and Cardona, with r²SCAN's electrons and harmonic phonons from displaced atoms in a supercell", "program": "VASP 6.6.1, with our DFT code for the Born charges and the electronic permittivity; phonopy 4.13.0 to test the phonons; and our own scripts for the force constants", "known_error": "In our tests on tetrahedral group IV, III–V and II–VI semiconductors, 12 slopes near 300 K were typically 12% off measurement, mostly too gentle, and 15 zero-point shifts 40% off (most against the values in Miglio et al., arXiv:2011.12765), mostly too large in size, but other crystals may err far more: in LiH the method missed nearly all of the gap's measured fall from 0 to 300 K."}, "notes": ["The vibrations are calculated without rVV10, in the cell that was relaxed with it.", "The values leave out spin–orbit coupling.", "The remaining notes are on the crystal's structure and ground state.", "Without spin–orbit coupling, a narrow gap in r²SCAN+rVV10 of a compound of Sb, Te, Hg or Tl can be too wide as well as too narrow."], "caution": "The crystal's structure or ground state is in some doubt; see the notes after the results.", "structure": {"cell": {"a": 8.658, "b": 5.49, "c": 11.823}, "sites": [["Sb", "4c", 0.138, 0.25, 0.2345], ["Sb", "4c", 0.1504, 0.25, 0.9054], ["Se", "4c", 0.3411, 0.25, 0.0732], ["S", "4c", 0.3635, 0.25, 0.7662], ["S", "4c", 0.4018, 0.25, 0.3962]], "relaxed_in": "r²SCAN+rVV10", "starting_structure": "a calculated one from the Alexandria database"}, "values": {"slope_at_300_K_meV_per_K": null, "zero_point_shift_meV": null, "shift_at_300_K_meV": null}, "ground_state": {"method": "r²SCAN+rVV10", "program": "our DFT code", "energy_above_hull_meV_per_atom": 89, "band_gap_eV": 0.53, "band_gap_with_spin_orbit_eV": 0.51, "magnetic_order": "none"}, "notes_on_the_results": {"notes": ["No shift is given. In r²SCAN it has an imaginary phonon, of 15i meV, at Γ, so there are no harmonic vibrations to average over. Anharmonicity, which is left out, may still hold a warm crystal in this structure.", "The remaining notes are on the crystal's structure and ground state.", "Another structure of this formula, one built by analogy with a form of Sb₂Te₂Se, in space group R-3m, whose strongest bonds, judged by their lengths, form layers, lies 13 meV per atom below the crystal."]}, "run_times": {"this_property": ["Our DFT code, r²SCAN single point (20 atoms, 80 k-points): 13 s on 16 vCPUs (AMD EPYC).", "Our DFT code, r²SCAN DFPT permittivity and Born charges with their ground state (20 atoms, 80 k-points, 400-point k-mesh for the density and further k-points of its own for the field's response): 3.2 min on 16 vCPUs (AMD EPYC).", "The learned potential PET-OMAD, relaxation, and quasi-harmonic phonons in supercells (20-atom unit cell): 3.4 min on 4 vCPUs (AMD EPYC).", "The learned potential PET-MAD, relaxation, and quasi-harmonic phonons in supercells (20-atom unit cell): 3.9 min on 4 vCPUs (AMD EPYC)."]}}